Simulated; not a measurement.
{"formula": "BaSb2", "space_group": "P2_1/m", "property": "orbital make-up of the electronic states", "method": {"name": "r²SCAN+rVV10, with Löwdin's projections of the states", "program": "our DFT code", "known_error": "In our tests on 61 crystals, our DFT code and VASP agreed within 0.05 eV on a centre and 1 point on a share nine times in ten, but another choice of orbitals often changes a share by 10 to 60% of itself, and typically moves a centre by 0.1 eV, or by 0.3 for an early metal's d and 0.7 for a metal's p."}, "notes": ["Our DFT code projects the states on free atoms' orbitals, made orthogonal by Löwdin's method, and our own script averages over energy, so counts and shares are approximate.", "A shell's centre is the mean energy of the middle 80% of its filled states, over all its element's atoms, and its marks are the means around their 10% and 90% points. Its count includes its share of the bonds, so a formally empty shell has one too.", "Energies are from the Fermi level, and states are counted down to −17 eV. A shell may have gaps between its marks, so its centre is a mean and needn't be a level. Weight in a distant band can pull a mark far out, and the centre too.", "Densities of states are of both spins, and are converged to about 5%, except beside narrow peaks and in dips. Those at the Fermi level are averaged over about 0.1 eV, so beside a steep edge they take in its tail.", "The rest of the states lies in shells that aren't named, such as most elements' outer s, or in no orbital, as between the atoms. Most metals' empty p shells aren't projected on, so their neighbours' counts and shares take in part of that weight.", "The empty d shell of Ba is projected on for the shares, and not for the counts.", "The d shell of Ba is wide enough to take in part of the neighbours' states, so its weight at the Fermi level can be too high.", "These states are calculated without spin–orbit coupling, which would split Ba 5p and Sb 5p."], "caution": "The crystal's structure or ground state is in some doubt; see the notes after the results.", "structure": {"cell": {"a": 5.194, "b": 4.388, "c": 9.47, "beta": 101.14}, "sites": [["Ba", "2e", 0.0859, 0.25, 0.2151], ["Sb", "2e", 0.4536, 0.25, 0.8965], ["Sb", "2e", 0.6704, 0.25, 0.4782]], "relaxed_in": "r²SCAN+rVV10", "starting_structure": "a calculated one from the Materials Project"}, "values": {"filled_shells": {"Ba 5p": {"electrons_per_atom": 6.0, "centre_eV": -14.06, "lower_mark_eV": -14.2, "upper_mark_eV": -13.5}, "Sb 5s": {"electrons_per_atom": 1.8, "centre_eV": -9.4, "lower_mark_eV": -11.3, "upper_mark_eV": -6.0}, "Sb 5p": {"electrons_per_atom": 3.8, "centre_eV": -2.72, "lower_mark_eV": -6.1, "upper_mark_eV": -1.1}}, "states_at_the_fermi_level_per_eV_per_atom": 0.076, "mean_states_per_eV_per_atom_in_ranges_from_the_fermi_level": {"−1.5 to 0 eV": 0.35, "−0.3 to 0 eV": 0.076, "0 to 0.3 eV": 0.17, "0 to 1.5 eV": 0.56}, "shares_at_the_fermi_level_percent": {"Sb 5p": 67, "Ba 5d": 17, "Sb 5s": 9, "the rest": 7}, "states_at_the_fermi_level_per_eV_per_atom_of_its_element": {"Ba 5d": 0.039, "Sb 5s": 0.01, "Sb 5p": 0.076}}, "ground_state": {"method": "r²SCAN+rVV10", "program": "our DFT code", "energy_above_hull_meV_per_atom": 0, "magnetic_order": "none"}, "notes_on_the_results": {"notes": ["Within 1.5 eV of the Fermi level the density of states, per eV and atom and averaged over about 0.1 eV, is highest (0.80) at +0.85 eV. Within 1.5 eV of the Fermi level it is lowest (0.050) at −0.05 eV.", "The remaining notes are on the crystal's structure and ground state.", "The ground state's bands, in r²SCAN+rVV10, touch or overlap only slightly, and that functional can close a real gap."]}, "run_times": {"this_property": ["Our DFT code, r²SCAN+rVV10 single point with density of states, 2 runs (6 atoms, 224 k-points, 1,365-point k-mesh for the density of states): 15 to 16 s each on 16 vCPUs (AMD EPYC).", "Of these, the runs added for the analysis of the shells used 4.3 vCPU-minutes.", "Of these, the runs added for the analysis of the Fermi level used 4.0 vCPU-minutes."]}}